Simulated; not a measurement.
{"formula": "CoPdAs4", "space_group": "P2/m", "property": "orbital make-up of the electronic states", "method": {"name": "r²SCAN, with Löwdin's projections of the states", "program": "our DFT code", "known_error": "In our tests on 61 crystals, our DFT code and VASP agreed within 0.05 eV on a centre and 1 point on a share nine times in ten, but another choice of orbitals often changes a share by 10 to 60% of itself, and typically moves a centre by 0.1 eV, or by 0.3 for an early metal's d and 0.7 for a metal's p."}, "notes": ["Our DFT code projects the states on free atoms' orbitals, made orthogonal by Löwdin's method, and our own script averages over energy, so counts and shares are approximate.", "A shell's centre is the mean energy of the middle 80% of its filled states, over all its element's atoms, and its marks are the means around their 10% and 90% points. Its count includes its share of the bonds, so a formally empty shell has one too.", "Energies are from the Fermi level, and states are counted down to −12 eV, or −17 for As 4s and As 4p. A shell may have gaps between its marks, so its centre is a mean and needn't be a level. Weight in a distant band can pull a mark far out, and the centre too.", "Densities of states are of both spins, and are converged to about 5%, except beside narrow peaks and in dips. Those at the Fermi level are averaged over about 0.1 eV, so beside a steep edge they take in its tail.", "The rest of the states lies in shells that aren't named, such as most elements' outer s, or in no orbital, as between the atoms. Most metals' empty p shells aren't projected on, so their neighbours' counts and shares take in part of that weight.", "The remaining notes are on the crystal's structure and ground state.", "r²SCAN puts the magnetic metals Cr, Fe and Co too low in energy beside many of their compounds, so one that has been made can seem unstable, most of all where that element is among its competing phases."], "structure": {"cell": {"a": 4.957, "b": 3.472, "c": 5.942, "beta": 89.97}, "sites": [["Co", "1a", 0, 0, 0], ["Pd", "1h", 0.5, 0.5, 0.5], ["As", "2m", 0.1779, 0, 0.6422], ["As", "2n", 0.2939, 0.5, 0.1157]], "relaxed_in": "r²SCAN", "starting_structure": "a calculated one, made by putting other elements into a structure from the Materials Project or the Crystallography Open Database and relaxing it with the learned potential PET-OMat"}, "values": {"filled_shells": {"Co 3d": {"electrons_per_atom": 7.9, "centre_eV": -1.98, "lower_mark_eV": -3.8, "upper_mark_eV": -0.9}, "Pd 4d": {"electrons_per_atom": 9.0, "centre_eV": -4.13, "lower_mark_eV": -5.7, "upper_mark_eV": -2.5}, "As 4s": {"electrons_per_atom": 1.7, "centre_eV": -11.09, "lower_mark_eV": -13.3, "upper_mark_eV": -6.0}, "As 4p": {"electrons_per_atom": 3.4, "centre_eV": -3.54, "lower_mark_eV": -7.4, "upper_mark_eV": -0.9}}, "states_at_the_fermi_level_per_eV_per_atom": 0.21, "mean_states_per_eV_per_atom_in_ranges_from_the_fermi_level": {"−1.5 to 0 eV": 0.62, "−0.3 to 0 eV": 0.25, "0 to 0.3 eV": 0.2, "0 to 1.5 eV": 0.35}, "shares_at_the_fermi_level_percent": {"As 4p": 64, "Co 3d": 21, "Pd 4d": 6, "As 4s": 4, "the rest": 4}, "states_at_the_fermi_level_per_eV_per_atom_of_its_element": {"Co 3d": 0.27, "Pd 4d": 0.08, "As 4s": 0.014, "As 4p": 0.2}}, "ground_state": {"method": "r²SCAN", "program": "our DFT code", "energy_above_hull_meV_per_atom": 17, "magnetic_order": "none"}, "notes_on_the_results": {"notes": ["Within 1.5 eV of the Fermi level the density of states, per eV and atom and averaged over about 0.1 eV, is highest (0.96) at the lower end of that range. Within 1.5 eV of the Fermi level it is lowest (0.19) at +0.25 eV."]}, "run_times": {"this_property": ["Our DFT code, r²SCAN single point with density of states (6 atoms, 420 k-points, 2,717-point k-mesh for the density of states): 27 s on 16 vCPUs (AMD EPYC)."]}}